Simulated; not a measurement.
{"formula": "TlBC4N4", "space_group": "I4_1/a", "property": "band gap", "method": {"name": "HSE06, without phonons or spin–orbit coupling, but for the values that name the coupling", "program": "dft", "known_error": "In our tests on 56 compounds of Tl, Pb or Bi, HSE06 without spin–orbit coupling missed the measured gap by 0.5 eV on average, and was usually too wide."}, "notes": ["The change that spin–orbit coupling makes to the gap is from HSE06 made self-consistent with it.", "In our tests on 16 gaps under 4 eV, HSE06 with the coupling was 0.2 eV narrower than measured on average, and it can be 1 eV narrower in an ionic crystal.", "Coordinates of k are in the reciprocal axes of the conventional cell."], "values": {"band_gap_eV": 6.2, "gap_type": "indirect", "valence_top_at": "zone-boundary point k = (0.5, 0.5, 0.5)", "conduction_bottom_at": "Γ", "least_direct_gap_eV": 6.26, "least_direct_gap_at": "Γ", "band_gap_with_spin_orbit_eV": 5.94, "least_direct_gap_with_spin_orbit_eV": 6.0}, "structure": {"origin_choice": 2, "cell": {"a": 7.032, "c": 14.376}, "sites": [["Tl", "4a", 0, 0.25, 0.125], ["B", "4b", 0, 0.25, 0.625], ["C", "16f", 0.1102, 0.3997, 0.6874], ["N", "16f", 0.1929, 0.0102, 0.2692]], "relaxed_in": "r²SCAN", "starting_structure": "a measured one from the Crystallography Open Database"}, "ground_state": {"method": "r²SCAN", "program": "dft", "energy_above_hull_meV_per_atom": 487, "band_gap_eV": 5.38, "band_gap_with_spin_orbit_eV": 5.16, "magnetic_order": "none"}, "run_times": {"this_property": ["HSE06 single point with band energies, 2 runs (20 atoms, 16 k-points): 16 s (bands at 3 k-points) and 18 s (bands at 2 k-points) on 16 vCPUs (Intel Xeon).", "HSE06+SOC single point with band energies (20 atoms, 16 k-points, bands at 2 k-points): 68 s on 16 vCPUs (AMD EPYC).", "Together these used 27 vCPU-minutes."]}}